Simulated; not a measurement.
{"formula": "Na3RuO4", "space_group": "C2/m", "property": "band gap and magnetic moments under pressure", "method": {"name": "r²SCAN, from cells of slightly less and more volume with the shape and atoms relaxed, at 0 K", "program": "dft", "known_error": "In our tests of r²SCAN on nine mostly stiff crystals without moments, the gap's dE/d ln V was on average 1.0 eV from the measured one and its dE/dP 7 meV per GPa, though a soft crystal's error per GPa can be many times that, and those tests say nothing of a magnet's slopes."}, "notes": ["The remaining notes are on the crystal's structure and ground state.", "r²SCAN can choose the wrong magnetic order, or give one to a crystal that really has none."], "caution": "The crystal's structure or ground state is in some doubt; see the notes after the results.", "values": {"gap_slope_with_pressure_meV_per_GPa": -15.3, "gap_slope_with_log_volume_eV": 1.15, "least_direct_gap_slope_with_log_volume_eV": 1.07, "log_moment_slope_with_log_volume": 0.04, "hydrostatic_bulk_modulus_GPa": 75.1}, "structure": {"cell": {"a": 10.983, "b": 12.753, "c": 5.664, "beta": 109.78}, "sites": [["Na", "2a", 0, 0, 0], ["Na", "2b", 0, 0.5, 0], ["Na", "4f", 0.25, 0.25, 0.5], ["Na", "4g", 0, 0.242, 0], ["Na", "4h", 0, 0.1242, 0.5], ["Na", "8j", 0.2454, 0.3748, 0.0179], ["Ru", "4h", 0, 0.3724, 0.5], ["Ru", "4i", 0.245, 0, 0.4754], ["O", "4i", 0.155, 0, 0.7027], ["O", "4i", 0.3876, 0, 0.2995], ["O", "8j", 0.1021, 0.2728, 0.7234], ["O", "8j", 0.1216, 0.3887, 0.3117], ["O", "8j", 0.1456, 0.1075, 0.2689]], "relaxed_in": "r²SCAN", "starting_structure": "a calculated one from the Materials Project"}, "ground_state": {"method": "r²SCAN", "program": "dft", "energy_above_hull_meV_per_atom": 0, "band_gap_eV": 1.3, "magnetic_order": "antiferromagnetic"}, "notes_on_the_results": {"notes": ["With 2% less and more volume (steps of 0.02 in ln V), and the shape and atoms relaxed, in the same magnetic order, the pressure changes by +1.59 and −1.42 GPa, which is a bulk modulus of 75.1 GPa. Each 1% of volume changes a by 0.32%, b by 0.33% and c by 0.37%, and the angles too.", "The r²SCAN gap changes by −23 meV when squeezed and by +23 meV when stretched, so dE/d ln V is 1.15 eV and dE/dP is −15.3 meV per GPa.", "The least direct gap changes by −21 meV when squeezed and by +22 meV when stretched, so its dE/d ln V is 1.07 eV and its dE/dP is −14.2 meV per GPa.", "The integral of the spin density's size, which is 0.37 μB per atom, changes by −0.09% when squeezed and by +0.07% when stretched, so d ln m/d ln V is 0.04.", "The remaining notes are on the crystal's structure and ground state.", "Without a U, the gap in r²SCAN of a compound with moments on an open d shell can be several times too narrow.", "The ground state leaves out spin–orbit coupling, which is strong on Ru, and can change or remove the moments, and with them the order and any gap."]}, "run_times": {"this_property": ["r²SCAN relaxation in a fixed cell, 7 runs (64 atoms, 63 k-points, spin-polarised): from 90 s (2 steps) to 4.5 min (5 steps) on 16 vCPUs, summing to 24 min.", "r²SCAN single point with band energies, 3 runs (64 atoms, 63 k-points, bands at 33 k-points, spin-polarised): 56 s to 1.8 min each on 16 vCPUs, summing to 3.8 min.", "Together these used 7.5 vCPU-hours."]}}